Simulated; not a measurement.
{"formula": "MnCo5Pt6", "space_group": "P2/m", "property": "relaxed structure and formation energy", "method": {"name": "r²SCAN", "program": "our DFT code", "known_error": "On magnetic metals in our tests, it missed measured formation enthalpies by 0.08 eV per atom and volumes by 2% on average. Its competing phases and elements may have used any of our builds. Put on one zero, their energies agreed within 0.13 meV per atom in nine of ten, but about one magnetic run in fifty ended in another state."}, "notes": ["A learned potential took the relaxation's first steps, and DFT finished it. No distortion of lower symmetry was looked for, except any that an order of spins or orbitals brings, so the crystal may be unstable against one.", "The values with spin–orbit coupling rest on a further run, with no atom moved and the spins started along c. All the others leave it out. In our tests on six compounds, our DFT code and VASP differed by 0.01 eV per atom on average in the coupling's effect on the formation energy.", "The hull is built from a list of measured and predicted phases of these elements, in the same method. Most of those were relaxed by a learned potential and then loosely by DFT, which in a few left the potential's cell as it was.", "In our tests the cohesive energies of 22 transition metals missed by 0.4 eV per atom on average, and a compound carries its elements' errors in proportion.", "The states at the Fermi level are averaged over about 0.1 eV.", "A label such as Co1 counts that element's sites, in the structure's order.", "The formation energy is relative to antiferromagnetic δ-Mn (lower in r²SCAN than its usual form), ferromagnetic fcc Co (lower in r²SCAN than its usual form) and fcc Pt.", "Our list of phases has no other structure of this formula, so none was compared.", "r²SCAN puts the magnetic metals Cr, Fe and Co too low in energy beside many of their compounds, so one that has been made can seem unstable, most of all where that element is among its competing phases. In our tests, the formation energies of CoSb, Co₂P, Zr₂Co, HfCo₂, FeGe, FeSi and Cr₃Si lay about 0.1 to 0.2 eV per atom above measured ones, but those of Pt's alloys with Cr or Fe (CrPt₃, FePt, FePt₃ and Fe₃Pt) lay about as far below.", "r²SCAN can give a metal moments that are too large, or that the real one lacks, and can choose the wrong order."], "structure": {"cell": {"a": 4.606, "b": 5.417, "c": 6.58, "beta": 91.72}, "sites": [["Mn", "1a", 0, 0, 0], ["Co", "1b", 0, 0.5, 0], ["Co", "2m", 0.3308, 0, 0.6697], ["Co", "2n", 0.3234, 0.5, 0.6748], ["Pt", "2j", 0.5, 0.2526, 0], ["Pt", "4o", 0.1755, 0.2523, 0.3386]], "relaxed_in": "r²SCAN", "before_relaxation": {"source": "a calculated one from the Alexandria database", "space_group": "P2/m", "cell": {"a": 4.614, "b": 5.424, "c": 6.589, "beta": 91.63}, "sites": [["Mn", "1a", 0, 0, 0], ["Co", "1b", 0, 0.5, 0], ["Co", "2m", 0.3421, 0, 0.6606], ["Co", "2n", 0.334, 0.5, 0.6703], ["Pt", "2j", 0.5, 0.2521, 0], ["Pt", "4o", 0.1661, 0.2514, 0.3349]]}}, "values": {"formation_energy_eV_per_atom": -0.225, "energy_above_hull_meV_per_atom": 32, "cohesive_energy_eV_per_atom": 5.3, "band_gap_eV": 0.0, "states_at_fermi_level_per_eV_per_atom": 0.61, "unenhanced_sommerfeld_coefficient_mJ_per_K2_per_mol_of_atoms": 1.44, "density_g_per_cm3": 15.38, "volume_Å3_per_atom": 13.67, "magnetic_order": "ferromagnetic", "kind_of_order_is_decided_in_this_method": true, "net_moment_μB_per_formula_unit": 16.58, "formation_energy_with_spin_orbit_eV_per_atom": -0.211, "band_gap_with_spin_orbit_eV": 0.0, "states_at_fermi_level_with_spin_orbit_per_eV_per_atom": 0.64, "dimensions_of_bonding": 3, "is_polar": false, "nearest_neighbours_Å": {"Co–Pt": 2.63, "Co–Co": 2.64, "Mn–Pt": 2.68}, "neighbours": {"Mn": "8 Pt (4 at 2.68 and 4 at 2.72 Å) and 4 Co (2 at 2.69 and 2 at 2.71 Å) [cuboctahedron]", "Co1": "2 Co at 2.64 Å, 8 Pt (4 at 2.66 and 4 at 2.70 Å) and 2 Mn at 2.71 Å [cuboctahedron]", "Co2": "8 Pt at 2.65 to 2.70 Å, 1 Mn at 2.69 Å and 3 Co (2 at 2.71 and 1 at 2.76 Å) [cuboctahedron]", "Co3": "8 Pt (2 at 2.63, 4 at 2.66 and 2 at 2.67 Å) and 4 Co (1 at 2.64, 2 at 2.71 and 1 at 2.86 Å) [cuboctahedron]", "Pt1": "6 Co (2 at 2.63, 2 at 2.66 and 2 at 2.67 Å), 2 Mn at 2.68 Å and 4 Pt (1 at 2.68, 2 at 2.72 and 1 at 2.74 Å) [cuboctahedron]", "Pt2": "7 Co at 2.65 to 2.70 Å, 4 Pt at 2.68 to 2.73 Å and 1 Mn at 2.72 Å [cuboctahedron]"}, "lowest_mixture_of_other_formulas": [{"formula": "Co3Pt", "space_group": "P6_3/mmc", "share_of_atoms": 0.429, "formation_energy_eV_per_atom": -0.117, "structure_is_from": "the Materials Project"}, {"formula": "MnPt3", "space_group": "Pm-3m", "share_of_atoms": 0.333, "formation_energy_eV_per_atom": -0.515, "structure_is_from": "the Materials Project"}, {"formula": "Co2Pt3", "space_group": "I4/mmm", "share_of_atoms": 0.238, "formation_energy_eV_per_atom": -0.147, "structure_is_from": "Alexandria"}], "energy_above_that_mixture_meV_per_atom": 32}, "run_times": {"relaxation_and_ground_state": ["The learned potential PET-OMat, first guess at the structure, which DFT may not use (12 atoms): 8 s on 4 vCPUs (Intel Xeon).", "Our DFT code, r²SCAN single point, 2 runs (12 atoms, 60 k-points, spin-polarised): 43 to 45 s each on 4 vCPUs (AMD EPYC).", "Our DFT code, r²SCAN single point, 46 runs (spin-polarised): from 7 s (12 atoms, 200 k-points, light settings) to 3.7 min (48 atoms, 140 k-points) on 16 vCPUs, summing to 39 min.", "Our DFT code, r²SCAN relaxation, 8 runs (spin-polarised): from 24 s (12 atoms, 240 k-points, 5 steps) to 6.3 min (48 atoms, 60 k-points, 9 steps) on 16 vCPUs (AMD EPYC), summing to 13 min.", "Our DFT code, r²SCAN single point with band energies (12 atoms, 560 k-points, bands at 344 k-points, spin-polarised): 75 s on 16 vCPUs (AMD EPYC).", "Our DFT code, r²SCAN single point with density of states (12 atoms, 126 k-points, 1,008-point k-mesh for the density of states, spin-polarised): 27 s on 16 vCPUs (AMD EPYC).", "Our DFT code, r²SCAN+SOC single point with density of states (12 atoms, 126 k-points, 1,008-point k-mesh for the density of states): 2.0 min on 16 vCPUs (AMD EPYC).", "Together these used 15 vCPU-hours."]}}